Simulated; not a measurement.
{"formula": "Ta3Se4S2", "space_group": "P3m1", "property": "band gap", "method": {"name": "HSE06, without phonons or spin–orbit coupling", "program": "dft", "known_error": "In our tests HSE06 left no gap in two magnets that are measured to have one of about 1 eV or more."}, "notes": ["The calculation keeps the crystal's symmetry, so it could miss a gap that needs orbitals or charges to order, or atoms to pair.", "Spin–orbit coupling, which is left out, can open a gap in a partly filled 4d or 5d shell.", "An atomic sphere holds only a third to three quarters of a 4d or 5d ion's spin.", "The remaining notes are on the crystal's structure and ground state.", "The magnetic orders were compared without spin–orbit coupling, which is strong on Ta, and can change which is lowest.", "r²SCAN+rVV10 can give a metal moments that are too large, or that the real one lacks, and can choose the wrong order."], "caution": "Some of these results are doubtful; see the notes after them.", "structure": {"cell": {"a": 3.409, "c": 19.702}, "sites": [["Ta", "1a", 0, 0, 0], ["Ta", "1a", 0, 0, 0.3467], ["Ta", "1b", "1/3", "2/3", 0.6676], ["Se", "1a", 0, 0, 0.5823], ["Se", "1a", 0, 0, 0.753], ["Se", "1b", "1/3", "2/3", 0.0853], ["Se", "1b", "1/3", "2/3", 0.9146], ["S", "1b", "1/3", "2/3", 0.269], ["S", "1b", "1/3", "2/3", 0.4245]], "relaxed_in": "r²SCAN+rVV10", "starting_structure": "a calculated one from the Alexandria database"}, "values": {"band_gap_eV": 0.0, "sizes_of_the_largest_moments_within_atomic_spheres_μB": {"Ta": 0.47}}, "ground_state": {"method": "r²SCAN+rVV10", "program": "dft", "energy_above_hull_meV_per_atom": 21, "band_gap_eV": 0.0, "band_gap_with_spin_orbit_eV": 0.0, "magnetic_order": "ferromagnetic", "kind_of_order_is_decided_in_this_method": false}, "notes_on_the_results": {"notes": ["It isn't counted as a half-metal in HSE06: the minority spin has a gap of 0.64 eV, but the Fermi level lies at or beyond its upper edge.", "HSE06's run for the gap ends with other moments than the ground state's: the net moment per formula unit goes from 2.28 to 2.59 μB.", "The remaining notes are on the crystal's structure and ground state.", "The magnetic order is undecided, since the lowest states are too close to rank with confidence."]}, "run_times": {"this_property": ["HSE06 single point with band energies (9 atoms, 144 k-points, bands at 7 k-points, spin-polarised): 2.7 min on 16 vCPUs (AMD EPYC).", "HSE06 single point with band energies (9 atoms, 144 k-points, bands at 7 k-points, spin-polarised): 2.0 min on 32 vCPUs (AMD EPYC).", "PBEsol+U single point, 4 runs (9 atoms, 25 k-points, spin-polarised): 7 to 13 s each on 4 vCPUs (AMD EPYC), summing to 41 s.", "PBEsol+U search for the lowest filling of the orbitals (9 atoms, 25 k-points, spin-polarised, light settings): 82 s on 4 vCPUs (AMD EPYC).", "Together these used 1.9 vCPU-hours."]}}